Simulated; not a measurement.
{"material": "monolayer WSe₂ on WSi₂(110)", "family": "contacts to monolayer semiconductors", "design": {"channel": "WSe2", "contact": "WSi2", "face": null}, "system": "monolayer WSe₂ on WSi₂(110)", "channel": "WSe₂", "contact": "WSi₂", "contact_structure": "C11b", "contact_face": "(110)", "method": "One unstrained sheet on a slab of the contact, relaxed in r²SCAN+rVV10 by our DFT code, with 0.1 eV of Gaussian smearing, from a structure that the learned potential PET-MAD had chosen and relaxed. The free sheet's HSE06 band edges, with spin–orbit shifts from r²SCAN in VASP, are placed by the electrostatic potential at the sheet's innermost atoms. The values are the cells' weighted mean.", "check_against_measurements": {"summary": "Against published spectra of 18 monolayers on clean conductors (such as those of Bruix et al.), hole barriers were 0.20 eV off (root mean square, and 0.64 at worst), and the change from one channel to another 0.13 eV off, while three monolayer transistors' electron barriers (Xing et al. and Liu et al.) were 0.16 to 0.63 eV under the calculated ones. The change from one contact to another is much less sure: in those spectra it was 0.23 eV off, no better than predicting no change (0.20), and in devices, mostly of thicker flakes that were calculated as one sheet, it was 0.34 eV off against 0.42, a gain that rests on one laboratory's series, with only 5 of 14 large calculated changes measured at half their size or more. One more measured contact gave no result, as its relaxation didn't settle. A later comparison, with one spectrum each of MoSSe, WSSe, PtTe₂, phosphorene, arsenene and PbI₂ (such as that of Sakano et al.), was worse: their hole barriers were 0.38 eV off (0.73 for phosphorene), and a change of channel 0.41 eV, against 0.73 for predicting none. Beyond those, only the dichalcogenides of Mo and W, PtSe₂, InSe and GaSe were compared. The other properties, the metallic compounds and most of the other contacts weren't.", "properties": {"electron barrier": {"bar": "missed, with an error of 0.23 eV in a change of contact in spectra, against 0.20 for predicting no change, though it met the bar in devices and, over all the spectra, for a change of channel", "least_change_taken_as_resolved": "0.45 eV"}, "hole barrier": {"bar": "missed, with an error of 0.23 eV in a change of contact in spectra, against 0.20 for predicting no change, though it met the bar in devices and, over all the spectra, for a change of channel", "least_change_taken_as_resolved": "0.45 eV"}}, "failed": {"a barrier's change between two contacts, against spectra": "an error in a change of 0.23 eV, against a bar of 0.40 and 0.20 for predicting no change, though it beat that against devices"}}, "limits": "This is an ideal, clean and static contact to an undoped sheet, unlike a metal that is evaporated straight onto one. The free sheet's edges are moved rigidly, which leaves out the contact's screening of the gap and the mixing of their states. Barriers read from transistors can be far lower. Only pure Fe, Co and Ni have spin, and no charge density wave is looked for, though a contact's free top layer can relax into one. The sheet can shift one thin slab's work function by up to about 0.3 eV.", "caution": "Some of these results are doubtful; see the notes after them.", "definitions": "The electron barrier is the sheet's conduction edge less the Fermi level, and the hole barrier the Fermi level less its valence edge. The spacing is between the two facing planes of atoms. The work of separation parts the two without letting either relax.", "free_sheet": {"structure": "2H", "lattice_A": [3.299, 3.299], "ionisation_energy_eV": 5.229, "electron_affinity_eV": 3.48}, "values": {"electron_barrier_eV": 0.636, "hole_barrier_eV": 1.113, "work_function_of_slab_underside_eV": 4.316, "vacuum_level_change_on_adding_sheet_eV": -0.194, "rigid_work_of_separation_J_per_m2": 0.652, "spacing_between_outer_planes_A": 2.915}, "cells": [{"contact_thickness": "4 planes", "contact_strains": [-0.0012, -0.0084], "area_A2": 122.51, "weight": 0.5, "values": {"electron_barrier_eV": 0.647, "hole_barrier_eV": 1.102, "work_function_of_slab_underside_eV": 4.361, "vacuum_level_change_on_adding_sheet_eV": -0.225, "rigid_work_of_separation_J_per_m2": 0.618, "spacing_between_outer_planes_A": 2.956}, "largest_force_eV_per_A": 0.025, "structure_from_learned_potential": {"cell_A": [[-3.299, 11.427, 0.0], [-8.247, -8.57, 0.0], [0.0, 0.0, 27.177]], "symbols": ["W", "Se", "Se", "W", "Se", "Se", "W", "Se", "Se", "W", "Se", "Se", "W", "Se", "Se", "W", "Se", "Se", "W", "Se", "Se", "W", "Se", "Se", "W", "Se", "Se", "W", "Se", "Se", "W", "Se", "Se", "W", "Se", "Se", "W", "Se", "Se", "W", "W", "W", "W", "W", "W", "W", "Si", "Si", "Si", "Si", "Si", "Si", "Si", "Si", "Si", "Si", "Si", "Si", "Si", "Si", "W", "W", "W", "W", "W", "W", "W", "Si", "Si", "Si", "Si", "Si", "Si", "Si", "Si", "Si", "Si", "Si", "Si", "Si", "Si", "W", "W", "W", "W", "W", "W", "W", "Si", "Si", "Si", "Si", "Si", "Si", "Si", "Si", "Si", "Si", "Si", "Si", "Si", "Si", "W", "W", "W", "W", "W", "W", "W", "Si", "Si", "Si", "Si", "Si", "Si", "Si", "Si", "Si", "Si", "Si", "Si", "Si", "Si"], "positions_A": [[-11.127, -0.261, 18.267], [-11.112, 1.551, 20.074], [-11.138, 1.753, 16.722], [-12.768, 2.582, 18.482], [-12.763, 4.493, 20.161], [-12.761, 4.475, 16.851], [-14.409, 5.437, 18.461], [-14.394, 7.405, 20.012], [-14.38, 7.232, 16.625], [-9.471, 2.582, 18.458], [-9.458, 4.476, 20.155], [-9.464, 4.489, 16.83], [-11.108, 5.437, 18.482], [-11.168, 7.38, 20.095], [-11.016, 7.299, 16.769], [-12.751, 8.298, 18.3], [-12.82, 10.19, 19.972], [-12.686, 10.256, 16.598], [-7.811, 5.434, 18.47], [-7.791, 7.339, 20.14], [-7.838, 7.342, 16.82], [-9.457, 8.299, 18.483], [-9.501, 10.199, 20.162], [-9.416, 10.202, 16.834], [-11.105, 11.156, 18.423], [-11.13, 13.038, 20.136], [-11.094, 13.083, 16.821], [-4.504, 5.416, 18.302], [-4.464, 7.313, 19.973], [-4.616, 7.346, 16.6], [-6.17, 8.298, 18.425], [-6.145, 10.163, 20.162], [-6.187, 10.234, 16.834], [-7.814, 11.149, 18.529], [-7.802, 13.079, 20.177], [-7.819, 13.029, 16.859], [-9.46, 14.005, 18.489], [-9.4, 15.95, 20.094], [-9.53, 15.846, 16.766], [0.01, -0.031, 13.782], [-2.602, 3.708, 13.824], [-4.471, -0.409, 13.745], [-6.38, -4.49, 13.757], [-5.154, 7.344, 13.837], [-7.06, 3.276, 13.758], [-8.979, -0.836, 13.836], [-9.403, 4.364, 13.879], [-8.702, -3.398, 13.814], [-2.348, 1.103, 13.865], [-4.224, -2.977, 13.869], [-3.044, 8.848, 13.806], [-4.947, 4.778, 13.822], [-6.804, 0.69, 13.863], [-7.335, 5.854, 13.849], [-6.613, -1.921, 13.867], [-8.499, -6.009, 13.847], [-2.134, -1.504, 13.851], [-9.18, 1.748, 13.847], [-2.843, 6.251, 13.823], [-4.735, 2.166, 13.864], [-10.25, 1.02, 11.555], [-1.296, 1.836, 11.555], [-3.181, -2.245, 11.555], [-8.365, 5.102, 11.555], [-3.888, 5.51, 11.555], [-5.773, 1.428, 11.555], [-7.658, -2.653, 11.555], [-8.12, 2.523, 11.597], [-7.413, -5.231, 11.597], [-1.051, -0.742, 11.597], [-6.235, 6.604, 11.597], [-10.005, -1.558, 11.597], [-3.643, 2.931, 11.597], [-5.528, -1.15, 11.597], [-6.018, 4.007, 11.597], [-5.311, -3.748, 11.597], [-10.494, 3.599, 11.597], [-4.132, 8.088, 11.597], [-7.903, -0.074, 11.597], [-1.541, 4.415, 11.597], [-3.426, 0.334, 11.597], [-8.954, -0.816, 9.358], [0.0, 0.0, 9.358], [-5.184, 7.346, 9.358], [-7.069, 3.265, 9.358], [-2.592, 3.673, 9.358], [-4.477, -0.408, 9.358], [-6.362, -4.489, 9.358], [-6.824, 0.687, 9.293], [-9.416, 4.36, 9.293], [-3.054, 8.849, 9.293], [-4.939, 4.768, 9.293], [-8.709, -3.395, 9.293], [-2.347, 1.095, 9.293], [-4.232, -2.986, 9.293], [-4.722, 2.17, 9.293], [-7.314, 5.843, 9.293], [-9.198, 1.762, 9.293], [-2.837, 6.251, 9.293], [-6.607, -1.911, 9.293], [-8.492, -5.992, 9.293], [-2.13, -1.503, 9.293], [-7.658, -2.653, 7.151], [-10.25, 1.02, 7.151], [-3.888, 5.51, 7.151], [-5.773, 1.428, 7.151], [-1.296, 1.836, 7.151], [-3.181, -2.245, 7.151], [-8.365, 5.102, 7.151], [-5.528, -1.15, 7.0], [-8.12, 2.523, 7.0], [-10.005, -1.558, 7.0], [-3.643, 2.931, 7.0], [-7.413, -5.231, 7.0], [-1.051, -0.742, 7.0], [-6.235, 6.604, 7.0], [-3.426, 0.334, 7.0], [-6.018, 4.007, 7.0], [-7.903, -0.074, 7.0], [-1.541, 4.415, 7.0], [-5.311, -3.748, 7.0], [-10.494, 3.599, 7.0], [-4.132, 8.088, 7.0]]}, "structure_after_dft": {"cell_A": [[-3.299, 11.427, 0.0], [-8.247, -8.57, 0.0], [0.0, 0.0, 27.177]], "symbols": ["W", "Se", "Se", "W", "Se", "Se", "W", "Se", "Se", "W", "Se", "Se", "W", "Se", "Se", "W", "Se", "Se", "W", "Se", "Se", "W", "Se", "Se", "W", "Se", "Se", "W", "Se", "Se", "W", "Se", "Se", "W", "Se", "Se", "W", "Se", "Se", "W", "W", "W", "W", "W", "W", "W", "Si", "Si", "Si", "Si", "Si", "Si", "Si", "Si", "Si", "Si", "Si", "Si", "Si", "Si", "W", "W", "W", "W", "W", "W", "W", "Si", "Si", "Si", "Si", "Si", "Si", "Si", "Si", "Si", "Si", "Si", "Si", "Si", "Si", "W", "W", "W", "W", "W", "W", "W", "Si", "Si", "Si", "Si", "Si", "Si", "Si", "Si", "Si", "Si", "Si", "Si", "Si", "Si", "W", "W", "W", "W", "W", "W", "W", "Si", "Si", "Si", "Si", "Si", "Si", "Si", "Si", "Si", "Si", "Si", "Si", "Si", "Si"], "positions_A": [[-11.125, -0.236, 18.279], [-11.102, 1.566, 20.095], [-11.162, 1.79, 16.746], [-12.768, 2.61, 18.542], [-12.759, 4.513, 20.216], [-12.771, 4.492, 16.889], [-14.402, 5.452, 18.518], [-14.396, 7.429, 20.037], [-14.367, 7.233, 16.655], [-9.467, 2.593, 18.483], [-9.436, 4.494, 20.164], [-9.481, 4.5, 16.856], [-11.114, 5.448, 18.528], [-11.158, 7.403, 20.114], [-11.026, 7.306, 16.794], [-12.75, 8.31, 18.328], [-12.812, 10.216, 19.979], [-12.686, 10.266, 16.616], [-7.806, 5.453, 18.466], [-7.792, 7.351, 20.14], [-7.838, 7.374, 16.804], [-9.454, 8.313, 18.494], [-9.497, 10.214, 20.166], [-9.416, 10.215, 16.831], [-11.099, 11.17, 18.434], [-11.12, 13.051, 20.146], [-11.101, 13.091, 16.816], [-4.497, 5.432, 18.32], [-4.467, 7.336, 19.978], [-4.614, 7.366, 16.614], [-6.173, 8.317, 18.443], [-6.16, 10.176, 20.187], [-6.167, 10.264, 16.867], [-7.811, 11.169, 18.545], [-7.816, 13.091, 20.199], [-7.797, 13.059, 16.879], [-9.46, 14.016, 18.499], [-9.403, 15.965, 20.087], [-9.508, 15.855, 16.758], [0.017, -0.041, 13.775], [-2.606, 3.71, 13.816], [-4.482, -0.406, 13.703], [-6.378, -4.495, 13.733], [-5.152, 7.355, 13.816], [-7.059, 3.28, 13.717], [-8.974, -0.843, 13.822], [-9.387, 4.363, 13.902], [-8.697, -3.413, 13.799], [-2.335, 1.113, 13.882], [-4.207, -2.961, 13.882], [-3.042, 8.847, 13.787], [-4.943, 4.794, 13.831], [-6.792, 0.713, 13.867], [-7.348, 5.841, 13.849], [-6.626, -1.934, 13.884], [-8.505, -6.029, 13.859], [-2.16, -1.491, 13.84], [-9.18, 1.732, 13.85], [-2.842, 6.252, 13.783], [-4.745, 2.152, 13.879], [-10.25, 1.02, 11.56], [-1.296, 1.836, 11.56], [-3.181, -2.245, 11.56], [-8.365, 5.102, 11.56], [-3.888, 5.51, 11.56], [-5.773, 1.428, 11.56], [-7.658, -2.653, 11.56], [-8.12, 2.523, 11.587], [-7.413, -5.231, 11.587], [-1.051, -0.742, 11.587], [-6.235, 6.604, 11.587], [-10.005, -1.558, 11.587], [-3.643, 2.931, 11.587], [-5.528, -1.15, 11.587], [-6.018, 4.007, 11.587], [-5.311, -3.748, 11.587], [-10.494, 3.599, 11.587], [-4.132, 8.088, 11.587], [-7.903, -0.074, 11.587], [-1.541, 4.415, 11.587], [-3.426, 0.334, 11.587], [-8.954, -0.816, 9.32], [0.0, 0.0, 9.32], [-5.184, 7.346, 9.32], [-7.069, 3.265, 9.32], [-2.592, 3.673, 9.32], [-4.477, -0.408, 9.32], [-6.362, -4.489, 9.32], [-6.824, 0.687, 9.287], [-9.416, 4.36, 9.287], [-3.054, 8.849, 9.287], [-4.939, 4.768, 9.287], [-8.709, -3.395, 9.287], [-2.347, 1.095, 9.287], [-4.232, -2.986, 9.287], [-4.722, 2.17, 9.287], [-7.314, 5.843, 9.287], [-9.198, 1.762, 9.287], [-2.837, 6.251, 9.287], [-6.607, -1.911, 9.287], [-8.492, -5.992, 9.287], [-2.13, -1.503, 9.287], [-7.658, -2.653, 7.148], [-10.25, 1.02, 7.148], [-3.888, 5.51, 7.148], [-5.773, 1.428, 7.148], [-1.296, 1.836, 7.148], [-3.181, -2.245, 7.148], [-8.365, 5.102, 7.148], [-5.528, -1.15, 6.995], [-8.12, 2.523, 6.995], [-10.005, -1.558, 6.995], [-3.643, 2.931, 6.995], [-7.413, -5.231, 6.995], [-1.051, -0.742, 6.995], [-6.235, 6.604, 6.995], [-3.426, 0.334, 6.995], [-6.018, 4.007, 6.995], [-7.903, -0.074, 6.995], [-1.541, 4.415, 6.995], [-5.311, -3.748, 6.995], [-10.494, 3.599, 6.995], [-4.132, 8.088, 6.995]]}}, {"contact_thickness": "5 planes", "contact_strains": [-0.0012, -0.0084], "area_A2": 122.51, "weight": 0.5, "values": {"electron_barrier_eV": 0.625, "hole_barrier_eV": 1.124, "work_function_of_slab_underside_eV": 4.271, "vacuum_level_change_on_adding_sheet_eV": -0.164, "rigid_work_of_separation_J_per_m2": 0.685, "spacing_between_outer_planes_A": 2.875}, "largest_force_eV_per_A": 0.015, "structure_from_learned_potential": {"cell_A": [[-3.299, 11.427, 0.0], [-8.247, -8.57, 0.0], [0.0, 0.0, 29.465]], "symbols": ["W", "Se", "Se", "W", "Se", "Se", "W", "Se", "Se", "W", "Se", "Se", "W", "Se", "Se", "W", "Se", "Se", "W", "Se", "Se", "W", "Se", "Se", "W", "Se", "Se", "W", "Se", "Se", "W", "Se", "Se", "W", "Se", "Se", "W", "Se", "Se", "W", "W", "W", "W", "W", "W", "W", "Si", "Si", "Si", "Si", "Si", "Si", "Si", "Si", "Si", "Si", "Si", "Si", "Si", "Si", "W", "W", "W", "W", "W", "W", "W", "Si", "Si", "Si", "Si", "Si", "Si", "Si", "Si", "Si", "Si", "Si", "Si", "Si", "Si", "W", "W", "W", "W", "W", "W", "W", "Si", "Si", "Si", "Si", "Si", "Si", "Si", "Si", "Si", "Si", "Si", "Si", "Si", "Si", "W", "W", "W", "W", "W", "W", "W", "Si", "Si", "Si", "Si", "Si", "Si", "Si", "Si", "Si", "Si", "Si", "Si", "Si", "Si", "W", "W", "W", "W", "W", "W", "W", "Si", "Si", "Si", "Si", "Si", "Si", "Si", "Si", "Si", "Si", "Si", "Si", "Si", "Si"], "positions_A": [[-6.627, -5.571, 20.754], [-6.612, -3.604, 22.309], [-6.6, -3.771, 18.925], [-8.267, -2.732, 20.599], [-8.23, -0.836, 22.272], [-8.376, -0.807, 18.894], [-9.931, 0.146, 20.715], [-9.911, 2.013, 22.45], [-9.947, 2.082, 19.124], [-4.97, -2.709, 20.597], [-5.034, -0.817, 22.268], [-4.908, -0.756, 18.892], [-6.644, 0.154, 20.563], [-6.628, 1.971, 22.368], [-6.654, 2.166, 19.022], [-8.284, 3.002, 20.774], [-8.28, 4.912, 22.453], [-8.277, 4.895, 19.142], [-3.324, 0.147, 20.711], [-3.347, 2.029, 22.426], [-3.313, 2.076, 19.11], [-4.987, 3.002, 20.751], [-4.973, 4.897, 22.447], [-4.981, 4.908, 19.12], [-6.625, 5.856, 20.775], [-6.682, 7.8, 22.387], [-6.539, 7.718, 19.063], [-0.032, 0.142, 20.814], [-0.021, 2.069, 22.466], [-0.036, 2.024, 19.146], [-1.678, 2.998, 20.778], [-1.62, 4.941, 22.386], [-1.743, 4.843, 19.061], [-3.328, 5.854, 20.76], [-3.308, 7.76, 22.428], [-3.354, 7.761, 19.109], [-4.974, 8.719, 20.77], [-5.017, 10.619, 22.448], [-4.934, 10.621, 19.12], [0.006, -0.001, 16.01], [-2.585, 3.682, 16.021], [-4.502, -0.427, 16.1], [-6.37, -4.457, 16.084], [-5.2, 7.345, 16.021], [-7.06, 3.238, 16.044], [-8.924, -0.818, 16.099], [-9.415, 4.369, 16.149], [-8.716, -3.385, 16.107], [-2.325, 1.1, 16.144], [-4.222, -2.988, 16.098], [-3.044, 8.859, 16.152], [-4.924, 4.774, 16.16], [-6.812, 0.69, 16.089], [-7.321, 5.826, 16.13], [-6.614, -1.913, 16.104], [-8.508, -5.998, 16.146], [-2.136, -1.514, 16.148], [-9.206, 1.761, 16.133], [-2.86, 6.259, 16.131], [-4.707, 2.157, 16.129], [-10.25, 1.02, 13.821], [-1.296, 1.836, 13.821], [-3.181, -2.245, 13.821], [-8.365, 5.102, 13.821], [-3.888, 5.51, 13.821], [-5.773, 1.428, 13.821], [-7.658, -2.653, 13.821], [-8.12, 2.523, 13.873], [-7.413, -5.231, 13.873], [-1.051, -0.742, 13.873], [-6.235, 6.604, 13.873], [-10.005, -1.558, 13.873], [-3.643, 2.931, 13.873], [-5.528, -1.15, 13.873], [-6.018, 4.007, 13.873], [-5.311, -3.748, 13.873], [-10.494, 3.599, 13.873], [-4.132, 8.088, 13.873], [-7.903, -0.074, 13.873], [-1.541, 4.415, 13.873], [-3.426, 0.334, 13.873], [-8.954, -0.816, 11.598], [0.0, 0.0, 11.598], [-5.184, 7.346, 11.598], [-7.069, 3.265, 11.598], [-2.592, 3.673, 11.598], [-4.477, -0.408, 11.598], [-6.362, -4.489, 11.598], [-6.824, 0.687, 11.582], [-9.416, 4.36, 11.582], [-3.054, 8.849, 11.582], [-4.939, 4.768, 11.582], [-8.709, -3.395, 11.582], [-2.347, 1.095, 11.582], [-4.232, -2.986, 11.582], [-4.722, 2.17, 11.582], [-7.314, 5.843, 11.582], [-9.198, 1.762, 11.582], [-2.837, 6.251, 11.582], [-6.607, -1.911, 11.582], [-8.492, -5.992, 11.582], [-2.13, -1.503, 11.582], [-7.658, -2.653, 9.367], [-10.25, 1.02, 9.367], [-3.888, 5.51, 9.367], [-5.773, 1.428, 9.367], [-1.296, 1.836, 9.367], [-3.181, -2.245, 9.367], [-8.365, 5.102, 9.367], [-5.528, -1.15, 9.304], [-8.12, 2.523, 9.304], [-10.005, -1.558, 9.304], [-3.643, 2.931, 9.304], [-7.413, -5.231, 9.304], [-1.051, -0.742, 9.304], [-6.235, 6.604, 9.304], [-3.426, 0.334, 9.304], [-6.018, 4.007, 9.304], [-7.903, -0.074, 9.304], [-1.541, 4.415, 9.304], [-5.311, -3.748, 9.304], [-10.494, 3.599, 9.304], [-4.132, 8.088, 9.304], [-6.362, -4.489, 7.164], [-8.954, -0.816, 7.164], [-2.592, 3.673, 7.164], [-4.477, -0.408, 7.164], [0.0, 0.0, 7.164], [-5.184, 7.346, 7.164], [-7.069, 3.265, 7.164], [-4.232, -2.986, 7.0], [-6.824, 0.687, 7.0], [-8.709, -3.395, 7.0], [-2.347, 1.095, 7.0], [-9.416, 4.36, 7.0], [-3.054, 8.849, 7.0], [-4.939, 4.768, 7.0], [-2.13, -1.503, 7.0], [-4.722, 2.17, 7.0], [-6.607, -1.911, 7.0], [-8.492, -5.992, 7.0], [-7.314, 5.843, 7.0], [-9.198, 1.762, 7.0], [-2.837, 6.251, 7.0]]}, "structure_after_dft": {"cell_A": [[-3.299, 11.427, 0.0], [-8.247, -8.57, 0.0], [0.0, 0.0, 29.465]], "symbols": ["W", "Se", "Se", "W", "Se", "Se", "W", "Se", "Se", "W", "Se", "Se", "W", "Se", "Se", "W", "Se", "Se", "W", "Se", "Se", "W", "Se", "Se", "W", "Se", "Se", "W", "Se", "Se", "W", "Se", "Se", "W", "Se", "Se", "W", "Se", "Se", "W", "W", "W", "W", "W", "W", "W", "Si", "Si", "Si", "Si", "Si", "Si", "Si", "Si", "Si", "Si", "Si", "Si", "Si", "Si", "W", "W", "W", "W", "W", "W", "W", "Si", "Si", "Si", "Si", "Si", "Si", "Si", "Si", "Si", "Si", "Si", "Si", "Si", "Si", "W", "W", "W", "W", "W", "W", "W", "Si", "Si", "Si", "Si", "Si", "Si", "Si", "Si", "Si", "Si", "Si", "Si", "Si", "Si", "W", "W", "W", "W", "W", "W", "W", "Si", "Si", "Si", "Si", "Si", "Si", "Si", "Si", "Si", "Si", "Si", "Si", "Si", "Si", "W", "W", "W", "W", "W", "W", "W", "Si", "Si", "Si", "Si", "Si", "Si", "Si", "Si", "Si", "Si", "Si", "Si", "Si", "Si"], "positions_A": [[-6.625, -5.547, 20.748], [-6.611, -3.565, 22.254], [-6.589, -3.782, 18.866], [-8.262, -2.715, 20.538], [-8.225, -0.805, 22.188], [-8.395, -0.782, 18.831], [-9.941, 0.177, 20.671], [-9.921, 2.036, 22.417], [-9.94, 2.121, 19.098], [-4.967, -2.692, 20.538], [-5.04, -0.782, 22.183], [-4.898, -0.728, 18.829], [-6.649, 0.204, 20.478], [-6.624, 1.993, 22.305], [-6.693, 2.244, 18.938], [-8.289, 3.043, 20.76], [-8.276, 4.941, 22.442], [-8.301, 4.925, 19.114], [-3.314, 0.17, 20.658], [-3.349, 2.05, 22.372], [-3.32, 2.091, 19.044], [-4.99, 3.022, 20.7], [-4.959, 4.921, 22.385], [-4.999, 4.932, 19.085], [-6.635, 5.878, 20.749], [-6.681, 7.833, 22.333], [-6.527, 7.733, 19.012], [-0.031, 0.169, 20.78], [-0.038, 2.092, 22.434], [-0.021, 2.059, 19.116], [-1.684, 3.014, 20.732], [-1.62, 4.968, 22.314], [-1.734, 4.846, 18.986], [-3.323, 5.881, 20.695], [-3.309, 7.779, 22.371], [-3.356, 7.804, 19.034], [-4.969, 8.743, 20.724], [-5.018, 10.642, 22.399], [-4.93, 10.642, 19.059], [-0.001, 0.005, 16.009], [-2.58, 3.694, 16.023], [-4.499, -0.436, 16.131], [-6.379, -4.446, 16.131], [-5.212, 7.341, 16.048], [-7.045, 3.209, 16.103], [-8.919, -0.806, 16.126], [-9.41, 4.374, 16.192], [-8.719, -3.366, 16.124], [-2.31, 1.121, 16.17], [-4.228, -3.004, 16.089], [-3.033, 8.878, 16.185], [-4.915, 4.769, 16.205], [-6.811, 0.676, 16.08], [-7.325, 5.799, 16.164], [-6.611, -1.907, 16.078], [-8.509, -6.009, 16.18], [-2.145, -1.521, 16.18], [-9.227, 1.777, 16.139], [-2.874, 6.256, 16.147], [-4.687, 2.141, 16.147], [-10.25, 1.02, 13.855], [-1.296, 1.836, 13.855], [-3.181, -2.245, 13.855], [-8.365, 5.102, 13.855], [-3.888, 5.51, 13.855], [-5.773, 1.428, 13.855], [-7.658, -2.653, 13.855], [-8.12, 2.523, 13.892], [-7.413, -5.231, 13.892], [-1.051, -0.742, 13.892], [-6.235, 6.604, 13.892], [-10.005, -1.558, 13.892], [-3.643, 2.931, 13.892], [-5.528, -1.15, 13.892], [-6.018, 4.007, 13.892], [-5.311, -3.748, 13.892], [-10.494, 3.599, 13.892], [-4.132, 8.088, 13.892], [-7.903, -0.074, 13.892], [-1.541, 4.415, 13.892], [-3.426, 0.334, 13.892], [-8.954, -0.816, 11.609], [0.0, 0.0, 11.609], [-5.184, 7.346, 11.609], [-7.069, 3.265, 11.609], [-2.592, 3.673, 11.609], [-4.477, -0.408, 11.609], [-6.362, -4.489, 11.609], [-6.824, 0.687, 11.603], [-9.416, 4.36, 11.603], [-3.054, 8.849, 11.603], [-4.939, 4.768, 11.603], [-8.709, -3.395, 11.603], [-2.347, 1.095, 11.603], [-4.232, -2.986, 11.603], [-4.722, 2.17, 11.603], [-7.314, 5.843, 11.603], [-9.198, 1.762, 11.603], [-2.837, 6.251, 11.603], [-6.607, -1.911, 11.603], [-8.492, -5.992, 11.603], [-2.13, -1.503, 11.603], [-7.658, -2.653, 9.358], [-10.25, 1.02, 9.358], [-3.888, 5.51, 9.358], [-5.773, 1.428, 9.358], [-1.296, 1.836, 9.358], [-3.181, -2.245, 9.358], [-8.365, 5.102, 9.358], [-5.528, -1.15, 9.322], [-8.12, 2.523, 9.322], [-10.005, -1.558, 9.322], [-3.643, 2.931, 9.322], [-7.413, -5.231, 9.322], [-1.051, -0.742, 9.322], [-6.235, 6.604, 9.322], [-3.426, 0.334, 9.322], [-6.018, 4.007, 9.322], [-7.903, -0.074, 9.322], [-1.541, 4.415, 9.322], [-5.311, -3.748, 9.322], [-10.494, 3.599, 9.322], [-4.132, 8.088, 9.322], [-6.362, -4.489, 7.183], [-8.954, -0.816, 7.183], [-2.592, 3.673, 7.183], [-4.477, -0.408, 7.183], [0.0, 0.0, 7.183], [-5.184, 7.346, 7.183], [-7.069, 3.265, 7.183], [-4.232, -2.986, 7.035], [-6.824, 0.687, 7.035], [-8.709, -3.395, 7.035], [-2.347, 1.095, 7.035], [-9.416, 4.36, 7.035], [-3.054, 8.849, 7.035], [-4.939, 4.768, 7.035], [-2.13, -1.503, 7.035], [-4.722, 2.17, 7.035], [-6.607, -1.911, 7.035], [-8.492, -5.992, 7.035], [-7.314, 5.843, 7.035], [-9.198, 1.762, 7.035], [-2.837, 6.251, 7.035]]}}], "notes_on_the_results": {"notes": ["some of the sheet's atoms lie about a bond's length from the contact's, so mixed states may lie in its gap"]}, "run_times": ["starting structure from the learned potential PET-MAD, 2 runs (123 to 144 atoms): 88 to 105 s each on 16 vCPUs (AMD EPYC).", "r²SCAN+rVV10 relaxation in our DFT code, 2 runs (123 to 144 atoms): 214 to 554 s each on 60 vCPUs (AMD EPYC).", "r²SCAN+rVV10 single point in our DFT code, 2 runs (123 to 144 atoms): 123 to 280 s each on 60 vCPUs (AMD EPYC).", "r²SCAN+rVV10 single points on the whole and its two parts in our DFT code, 2 runs (123 to 144 atoms): 146 to 202 s each on 60 vCPUs (AMD EPYC)."]}